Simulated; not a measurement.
{"formula": "Ag2GeTe2S", "space_group": "Cmc2_1", "property": "point defect", "of": {"defect": "Te vacancy"}, "method": {"name": "DD-RSH-CAM supercell at one k-point, with the atoms held where r²SCAN+rVV10 left them after a search in PBEsol, and corrected for its size", "program": "VASP 6.6.1, with our DFT code for the band gap and the permittivities, and pydefect 0.10.1 for the correction", "known_error": "Seven anion vacancies' levels were 0.2 eV from measured ones on average."}, "notes": ["Those differ slightly, which adds to the error of any difference between the runs, and can by itself fail a check.", "The remaining notes are on the crystal's structure and ground state.", "r²SCAN+rVV10 puts Cu's and Ag's filled d levels too high, so such a compound's gap is typically 0.6 to 1.1 eV too narrow, and can close."], "caution": "Some of these results are doubtful; see the notes after them.", "structure": {"cell": {"a": 13.102, "b": 7.352, "c": 6.824}, "sites": [["Ag", "8b", 0.1386, 0.1679, 0], ["Ge", "4a", 0, 0.355, 0.4977], ["Te", "8b", 0.1633, 0.1932, 0.3988], ["S", "4a", 0, 0.3616, 0.8517]], "relaxed_in": "r²SCAN+rVV10", "starting_structure": "a calculated one from the Alexandria database"}, "values": {"host_band_gap_eV": 0.79, "stable_charges": [0], "further_charges_may_be_stable": true, "transition_levels": []}, "ground_state": {"method": "r²SCAN+rVV10", "program": "our DFT code", "energy_above_hull_meV_per_atom": 59, "magnetic_order": "none"}, "notes_on_the_results": {"notes": ["Charges from +2 to 0 were calculated, in a supercell of 48 atoms whose images lie 10.0 Å apart. There, at one mean-value k-point, away from Γ, VASP relaxed six defect structures with PBEsol, and then, with r²SCAN+rVV10, the best at each charge that the defect held. A relaxation stops, often at its first step in the second functional, once it is predicted to gain under 4 meV more in the first or 8 meV in the second, and that gain is counted. One that runs out of steps may have up to 50 meV left. The size correction (after Kumagai and Oba) uses a static permittivity of 12.4 to 16.2 by axis, from our DFT code's perturbation theory with r²SCAN. That functional gives this crystal a direct gap of only 0.48 eV, so the permittivity is a rough one, from a coarse k-mesh that avoids the points of high symmetry.", "VASP then ran DD-RSH-CAM on one of the defect's structures and on the perfect cell, with the atoms held. Those are the states that were stable in r²SCAN or might become so, and the hybrid hasn't tested any other charge. The valence-band top is the perfect cell's highest level, moved by r²SCAN's step from its k-point to the true top, and the gap of 0.8 eV is DD-RSH-CAM's by our DFT code. These values leave out spin–orbit coupling, which narrows the ground state's gap by 0.03 eV. DD-RSH-CAM's share of exact exchange falls from 100% at short range to 8% at long range, which is the inverse of the crystal's electronic permittivity, and is half way between at 0.4 Å.", "The defect is neutral at every Fermi level, with no level found in the gap. No positive state was found to be stable in the gap. No negative state was found to be stable in the gap.", "Counting from the valence-band top, the study from r²SCAN+rVV10's energies, in HSE06's gap of 0.7 eV, has no level in the gap.", "At a charge of 0, its nearest Ge (at first 2.54 Å away) moves about 0.5 Å inwards, and its 3 nearest Ag (at first 2.75 to 2.87 Å away) move by 0.4 to 0.8 Å outwards.", "No run was made at a negative charge, since the search stops where PBEsol shows no level of the defect's own for more electrons, so such a state isn't ruled out."]}, "run_times": {"this_property": ["Our DFT code, r²SCAN DFPT permittivity and Born charges with their ground state (12 atoms, 120 k-points, further k-points of its own for the field's response): 9.4 min on 4 vCPUs (Intel Xeon 6975P-C).", "Our DFT code, RPA@r²SCAN dielectric matrix at one q-point with its ground state (12 atoms, 4 k-points, 1,371 empty bands, 150 eV screening cutoff): 42 s on 16 vCPUs (AMD EPYC).", "Our DFT code, DD-RSH-CAM single point, 2 runs (12 atoms, 48 k-points): 1.9 to 4.0 min each on 16 vCPUs (AMD EPYC).", "Our DFT code, DD-RSH-CAM's screened stand-in single point with band energies (12 atoms, 48 k-points, bands at 5 k-points): 4.3 min on 16 vCPUs (AMD EPYC).", "Our DFT code, r²SCAN single point, 2 runs (12 atoms): 17 s (36 k-points) and 28 s (120 k-points) on 4 vCPUs (AMD EPYC).", "Our DFT code, r²SCAN single point with band energies, 2 runs (12 atoms, 72 k-points): 29 s (bands at 22 k-points) and 3.0 min (bands at 86 k-points) on 4 vCPUs (AMD EPYC).", "Our DFT code, HSE06 single point with band energies, 2 runs (12 atoms, 48 k-points): 3.8 min (bands at 4 k-points) and 3.8 min (bands at 5 k-points) on 16 vCPUs (AMD EPYC).", "Our DFT code, HSE06 single point (12 atoms, 48 k-points): 2.4 min on 16 vCPUs (AMD EPYC).", "Our DFT code, r²SCAN single point with band energies (12 atoms, 64 k-points, bands at 4 k-points): 19 s on 4 vCPUs (AMD EPYC).", "Our DFT code, r²SCAN DFPT permittivity and Born charges with their ground state (12 atoms, 36 k-points): 4.6 min on 16 vCPUs (AMD EPYC).", "Our DFT code, r²SCAN DFPT Γ-point phonons with their ground state (12 atoms, 36 k-points): 36 min on 16 vCPUs (AMD EPYC).", "pydefect, finite-size charge corrections, 3 runs: 3 s each on 4 vCPUs (AMD EPYC), summing to 9 s.", "Its runs, timed or not, include those on the perfect crystal, and the semilocal search for the defect's structures."]}}